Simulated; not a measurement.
{"formula": "CuZnRhO4", "space_group": "Imma", "property": "magnetic ordering temperature, exchange couplings and magnons", "method": {"name": "r²SCAN linear response, with a classical Monte Carlo", "program": "The DFT code and UppASD 6.0.2"}, "notes": ["These values belong to the calculated collinear order, which may well not be the real one, and another order would have others.", "The spins are turned slightly, with all the electrons free to relax, and the energy is mapped on E = −Σ J e·e over pairs of unit vectors, so a positive J favours parallel spins.", "The response leaves out the U with which the crystal was relaxed.", "The Curie–Weiss temperature is much rougher than an ordering temperature, and can have the wrong sign where couplings compete.", "A coupling's neighbours are the number of such pairs that an atom of its first site has, on average.", "An element's sites are numbered as they come in the structure.", "The remaining notes are on the crystal's structure and ground state.", "r²SCAN+U can choose the wrong magnetic order, or give one to a crystal that really has none."], "caution": "Some of these results are doubtful; see the notes after them.", "structure": {"cell": {"a": 5.701, "b": 5.99, "c": 8.908}, "sites": [["Cu", "4c", 0.25, 0.25, 0.25], ["Zn", "4e", 0, 0.25, 0.6558], ["Rh", "4a", 0, 0, 0], ["O", "8h", 0, 0.0295, 0.2255], ["O", "8i", 0.2271, 0.25, 0.9795]], "relaxed_in": "r²SCAN+U (U = 3 eV on Cu)", "starting_structure": "a calculated one from the Alexandria database"}, "values": {"curie_temperature_K": 79, "mean_field_temperature_K": 279, "curie_weiss_temperature_K": 183, "model_keeps_the_order": true, "magnon_bandwidth_meV": 346, "mean_spins_with_what_they_induce_μB": {"Cu": 0.78, "Rh": 0.78}, "chief_couplings": [{"pair": "Cu–Cu", "distance_Å": 2.85, "neighbours": 2, "spins": "parallel", "J_meV": 7.9}, {"pair": "Cu–Cu", "distance_Å": 5.7, "neighbours": 2, "spins": "parallel", "J_meV": 2.4}, {"pair": "Cu–Cu", "distance_Å": 6.08, "neighbours": 4, "spins": "parallel", "J_meV": 2.4}, {"pair": "Cu–Cu", "distance_Å": 6.08, "neighbours": 4, "spins": "parallel", "J_meV": -0.3}, {"pair": "Rh–Rh", "distance_Å": 2.99, "neighbours": 2, "spins": "parallel", "J_meV": 33.0}, {"pair": "Cu–Rh", "distance_Å": 3.04, "neighbours": 4, "spins": "opposed", "J_meV": 0.35}, {"pair": "Cu–Rh", "distance_Å": 5.05, "neighbours": 4, "spins": "opposed", "J_meV": -0.8}, {"pair": "Cu–Rh", "distance_Å": 5.21, "neighbours": 4, "spins": "opposed", "J_meV": 0.7}]}, "ground_state": {"method": "r²SCAN+U", "program": "dft", "energy_above_hull_meV_per_atom": 40, "magnetic_order": "ferrimagnetic"}, "notes_on_the_results": {"notes": ["An oxide or a halide without a gap is often a false metal, whose couplings can be far from the real crystal's.", "In this calculation it is a metal. The moment on O2 (0.13 μB) counts as induced, and not as a spin. Induced moments are by Hirshfeld's partitioning.", "All of one atom's couplings add up to: Cu +27.1, Rh +73.5 meV. In such a sum each counts as positive where it favours this order. The model fades them out between 12 and 24 Å, and each sum is of the faded ones, though the chief couplings are given whole. In the model, parallel spins lie 1.5 meV per spin above this order, with the structure held.", "In the model this order is stable against every small turn, so no spiral, canting or other order lies lower.", "Moments this small change their size as they turn, which the model leaves out, so the temperatures may be wrong by a factor of two or more.", "The magnons are from linear spin-wave theory without anisotropy, and long waves travel at 8.5 km/s in the fastest direction and 4.8 in the slowest. The higher magnons would be broadened by the electrons' spin flips. The model holds these small moments at a fixed size, so its magnons may be far off.", "The response is on a k-mesh of 600 points, with a smearing of 0.1 eV.", "A metal's distant couplings converge slowly. In our test on 142 metals of up to 16 atoms, by the force theorem, a k-mesh 1.5 times as fine, with the couplings faded out by 36 Å, changed the mean-field temperature by a median 1%. It changed those stiffnesses and magnon speeds that we would give as values by a median 3%, and one in ten by over 14%, and it reversed the order's stability against small turns in 9 of the metals.", "The remaining notes are on the crystal's structure and ground state.", "The crystal comes out as a metal with its U, which suits insulators: a U favours moments, and an order of charges or orbitals that would open a gap can be missed.", "The ground state leaves out spin–orbit coupling, which is strong on Rh, and can change or remove the moments, and with them the order and any gap."]}, "run_times": {"this_property": ["r²SCAN single point (14 atoms, 5×5×5 k-mesh, spin-polarised, light settings): 25 s on 4 vCPUs (AMD EPYC).", "r²SCAN single point with exchange couplings (14 atoms, 600 k-points, spin-polarised): 15 min on 8 vCPUs (Intel Xeon).", "UppASD, classical Heisenberg Monte Carlo temperature scan with the model's ground state and spin waves (4 spins and 3,016 couplings per cell, supercells of some thousands of spins): 6.0 min on 2 vCPUs (AMD EPYC).", "Together these used 2.3 vCPU-hours."]}}